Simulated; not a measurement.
{"material": "amorphous SiO₂/largely crystalline HfO₂ with an oxide layer of 50% La and 50% Y", "family": "dipole layers between amorphous silica and largely crystalline hafnia", "design": {"dopant": "Y", "codopant": "La", "share": 50}, "added_cations_1e14_per_cm2": {"La": 3.63, "Y": 3.63}, "method": "Learned potentials made this structure. NEP89 quenched the two films, and PET-MAD relaxed them, and then, with every mass set to 25 u, melted the middle of the stack at 5000 K, held it at 3200 K for 4.5 ps, cooled it to 1400 K in 9 ps and then to 100 K, and relaxed it. r²SCAN at 500 eV (PAW, Γ point, dipole correction) then relaxed it for up to 12 steps, towards 0.12 eV/Å. Atoms tagged 0 stayed where the potentials put them, and those tagged 2 moved as one body. The undoped stacks' and crystalline oxides' values were calculated beforehand in the DFT code, with the same PAW files. A threshold shift is the vacuum step of a blank, which is the same stack with a layer of HfO₂, less this stack's.", "check_against_measurements": "This method missed its check: for six elements, differences between mean shifts were 0.32 V off, where 0.25 was allowed and predicting no change gives 0.44. That supports a large change's direction, and not its size. The other quantities are unchecked. Measured with Y alone, in other stacks: −0.14 V for 0.1 nm of its oxide, and −0.22 V for 0.7 nm (Zheng et al., IEEE Transactions on Electron Devices, 2022).", "limits": "There is no silicon channel, gate metal or fixed charge, and the layer was put at the interface by hand. The potentials have no explicit long-range electrostatics. PET-MAD's energies favour large dipoles more than r²SCAN's do, so it probably exaggerates differences between layers. The slab's free faces can set its gap. The melt's height is fixed by an assumed volume for each oxide, which the added thickness mostly repeats.", "note": "This is one small glass. Its step scatters from glass to glass by 0.6 to 1.2 V, depending on the layer, so only the mean of many is a prediction. A state's shares are as the DFT code divides it among the atoms, and another division would give other shares.", "zero_of_the_shifts": "The blank only adds HfO₂ to HfO₂, which should shift nothing, yet its vacuum step lies 0.26 ± 0.05 V from that of the stack with no layer, for an unknown cause. So the zero of these shifts is unsure by about that much, and those from the blank were mostly more negative than the measured ones.", "threshold_shift_of_all_cells_V": {"mean": -0.47, "standard_error": 0.073, "cells": 127, "mean_from_the_stack_with_no_layer": -0.209}, "r2SCAN": {"vacuum_step_hafnia_less_silica_eV": -1.619, "slab_gap_eV": 3.819, "highest_filled_state_shares": {"O": 0.86, "Si": 0.0, "Hf": 0.01, "La": 0.12, "Y": 0.01}, "lowest_empty_state_shares": {"O": 0.39, "Si": 0.0, "Hf": 0.61, "La": 0.0, "Y": 0.0}, "threshold_shift_V": 1.071, "largest_force_left_eV_per_angstrom": 0.113, "dopants": {"La": {"effective_coordination_number": 4.66, "oxygen_bond_angstrom": 2.419, "share_of_its_oxygens_on_Si": 0.43, "share_of_its_oxygens_on_Hf": 0.43}, "Y": {"effective_coordination_number": 5.64, "oxygen_bond_angstrom": 2.283, "share_of_its_oxygens_on_Si": 0.26, "share_of_its_oxygens_on_Hf": 0.7}}, "Si_O_Si_bridges": 44, "oxygens_on_one_Si": 8, "O_O_bonds": 0}, "structure_from_the_learned_potentials": {"cell_angstrom": [10.5, 10.5, 29.0], "elements": "O O Si Si O O O O O Si O O O Si Si Si O O Si O Si O O Si O Si O Si O O O O O O O Si Si O Si O Si Si Si O O O Si Si O Si O O O O Si O O Si O O O O O O Si O O O O O Si O Hf O O O O Hf Hf Hf O O O O O Hf O Hf O Hf O O O O Hf Hf O O Hf O O O Hf Hf Hf O O O O Hf O O Hf O O Hf Hf O O O O O O O O Hf O Hf O O O O Hf O O O Hf Hf O Hf O O Hf O La O O Y O O O La O O O O La O Y O La Y O Y", "tags": "01011100010100111110101100111011011000000010000101000001101110110101001122121222111121212111222212121112122211222112112212211112111212212221121211111111111111111111", "positions_angstrom": [[4.548, 9.423, 6.099], [9.844, 3.445, 9.166], [1.286, 8.733, 8.708], [0.289, 2.188, 9.695], [1.894, 5.214, 18.466], [3.486, 10.159, 14.316], [8.358, 1.677, 8.269], [8.595, 7.397, 7.563], [8.01, 4.345, 7.374], [4.373, 5.603, 9.926], [7.079, 8.586, 5.61], [9.88, 0.993, 10.406], [4.397, 6.359, 8.486], [4.321, 5.8, 6.989], [2.115, 6.191, 11.835], [1.777, 9.419, 11.561], [8.895, 8.545, 9.916], [8.888, 4.644, 12.413], [9.523, 5.769, 11.498], [0.946, 1.65, 8.251], [9.37, 7.284, 8.989], [2.76, 8.645, 8.021], [5.961, 1.528, 9.494], [4.285, 9.975, 12.928], [8.089, 6.135, 5.383], [7.242, 4.876, 6.03], [6.864, 8.174, 11.577], [4.618, 2.483, 9.47], [1.856, 7.834, 11.988], [6.336, 0.711, 5.127], [5.207, 6.345, 11.097], [2.851, 5.724, 10.479], [6.229, 2.314, 7.167], [4.878, 2.271, 15.42], [3.047, 2.437, 13.311], [0.662, 1.818, 6.64], [0.393, 9.435, 6.033], [3.767, 2.085, 8.101], [6.037, 2.273, 5.569], [2.039, 2.406, 6.065], [8.977, 3.139, 7.838], [6.831, 1.205, 8.167], [9.796, 0.543, 11.956], [0.237, 0.528, 5.734], [6.647, 10.227, 7.546], [4.456, 2.57, 5.428], [3.451, 2.866, 6.684], [8.418, 8.481, 11.465], [1.895, 8.942, 5.592], [4.436, 2.267, 12.436], [9.952, 2.892, 6.555], [6.951, 3.549, 5.058], [3.434, 4.455, 6.966], [9.718, 8.455, 5.44], [8.378, 7.651, 5.975], [3.953, 2.163, 10.895], [1.174, 2.729, 10.897], [3.227, 8.516, 6.447], [8.65, 9.904, 12.166], [0.639, 5.508, 11.713], [0.696, 10.254, 12.417], [3.613, 6.975, 6.119], [9.201, 7.244, 12.229], [4.89, 4.099, 9.567], [6.135, 9.835, 6.049], [9.064, 5.986, 9.94], [0.512, 7.299, 8.885], [0.527, 8.592, 15.058], [0.296, 9.447, 7.646], [5.799, 5.492, 6.423], [5.787, 7.24, 12.326], [1.363, 9.565, 10.038], [1.598, 0.041, 22.413], [5.432, 8.795, 21.934], [9.459, 6.801, 19.366], [0.229, 0.045, 23.886], [5.497, 3.355, 12.923], [9.435, 1.791, 23.513], [1.597, 7.041, 22.412], [9.435, 8.789, 23.516], [4.494, 3.882, 19.079], [6.989, 5.434, 18.249], [6.313, 0.048, 20.123], [6.443, 8.681, 18.09], [5.478, 7.044, 23.892], [7.964, 7.246, 18.01], [8.289, 0.041, 23.941], [2.652, 3.366, 18.506], [2.71, 1.791, 22.129], [0.2, 5.209, 19.639], [1.459, 3.464, 20.281], [3.498, 6.63, 16.231], [0.23, 7.044, 23.886], [8.289, 3.542, 23.94], [4.182, 8.79, 23.517], [6.846, 7.041, 22.418], [9.379, 3.67, 19.991], [0.182, 5.297, 21.929], [2.294, 0.059, 18.513], [7.958, 1.791, 22.13], [3.711, 9.239, 18.964], [8.96, 9.132, 18.536], [5.738, 5.339, 19.801], [1.597, 3.541, 22.412], [5.391, 8.615, 19.814], [8.289, 7.04, 23.943], [5.478, 0.043, 23.89], [7.958, 5.292, 22.129], [0.987, 0.021, 20.203], [5.431, 1.966, 19.741], [7.96, 8.79, 22.13], [5.478, 3.543, 23.892], [4.182, 5.291, 23.518], [2.544, 3.302, 16.49], [8.855, 1.278, 18.89], [4.182, 1.79, 23.519], [7.495, 0.029, 18.03], [6.779, 7.119, 20.325], [0.183, 8.796, 21.929], [5.432, 5.296, 21.935], [1.331, 7.063, 20.273], [0.229, 3.542, 23.884], [3.037, 3.542, 23.94], [7.01, 4.21, 15.297], [7.874, 0.082, 16.129], [10.4, 1.957, 19.886], [3.544, 1.524, 19.206], [6.847, 0.04, 22.418], [1.056, 1.907, 18.211], [6.669, 3.503, 20.311], [8.42, 7.021, 16.197], [3.037, 0.041, 23.941], [0.307, 3.466, 16.2], [0.182, 1.796, 21.927], [2.711, 8.792, 22.126], [6.402, 1.801, 18.032], [9.434, 5.291, 23.514], [6.846, 3.542, 22.418], [5.431, 1.796, 21.934], [3.023, 1.563, 15.229], [1.163, 8.813, 18.163], [3.036, 7.041, 23.939], [0.008, 8.568, 19.767], [2.71, 5.292, 22.128], [4.753, 4.689, 14.792], [6.276, 6.347, 13.56], [10.461, 4.623, 14.69], [0.608, 3.26, 12.921], [9.48, 1.71, 13.008], [10.024, 4.578, 17.732], [0.977, 1.93, 14.907], [7.122, 2.012, 14.653], [4.39, 6.794, 19.546], [2.352, 0.177, 16.571], [9.078, 2.506, 16.27], [5.239, 0.785, 12.771], [2.516, 7.848, 14.648], [2.832, 5.775, 13.211], [2.766, 7.173, 18.202], [3.251, 10.025, 11.687], [10.309, 10.37, 15.875], [8.354, 5.698, 14.458], [4.78, 8.409, 12.961], [8.1, 3.451, 18.075]]}, "structure_after_r2SCAN": {"cell_angstrom": [10.5, 10.5, 29.0], "elements": "O O Si Si O O O O O Si O O O Si Si Si O O Si O Si O O Si O Si O Si O O O O O O O Si Si O Si O Si Si Si O O O Si Si O Si O O O O Si O O Si O O O O O O Si O O O O O Si O Hf O O O O Hf Hf Hf O O O O O Hf O Hf O Hf O O O O Hf Hf O O Hf O O O Hf Hf Hf O O O O Hf O O Hf O O Hf Hf O O O O O O O O Hf O Hf O O O O Hf O O O Hf Hf O Hf O O Hf O La O O Y O O O La O O O O La O Y O La Y O Y", "tags": "01011100010100111110101100111011011000000010000101000001101110110101001122121222111121212111222212121112122211222112112212211112111212212221121211111111111111111111", "positions_angstrom": [[4.548, 9.423, 6.099], [9.842, 3.422, 9.173], [1.286, 8.733, 8.708], [0.264, 2.146, 9.684], [1.805, 4.841, 18.324], [3.462, 10.088, 14.178], [8.358, 1.677, 8.269], [8.595, 7.397, 7.563], [8.01, 4.345, 7.374], [4.39, 5.578, 9.908], [7.079, 8.586, 5.61], [9.827, 0.949, 10.381], [4.397, 6.359, 8.486], [4.321, 5.8, 6.989], [2.13, 6.177, 11.819], [1.804, 9.393, 11.529], [8.89, 8.473, 9.934], [8.98, 4.463, 12.314], [9.547, 5.654, 11.435], [0.946, 1.65, 8.251], [9.377, 7.245, 8.978], [2.76, 8.645, 8.021], [5.965, 1.521, 9.493], [4.301, 9.888, 12.825], [8.089, 6.135, 5.383], [7.242, 4.876, 6.03], [6.856, 8.168, 11.6], [4.622, 2.47, 9.457], [1.851, 7.816, 11.954], [6.336, 0.711, 5.127], [5.264, 6.289, 11.06], [2.876, 5.707, 10.47], [6.229, 2.314, 7.167], [4.854, 2.121, 15.369], [3.1, 2.377, 13.281], [0.662, 1.818, 6.64], [0.393, 9.435, 6.033], [3.767, 2.085, 8.101], [6.037, 2.273, 5.569], [2.039, 2.406, 6.065], [8.977, 3.139, 7.838], [6.831, 1.205, 8.167], [9.81, 0.466, 11.915], [0.237, 0.528, 5.734], [6.647, 10.227, 7.546], [4.456, 2.57, 5.428], [3.451, 2.866, 6.684], [8.425, 8.366, 11.476], [1.895, 8.942, 5.592], [4.463, 2.191, 12.386], [9.952, 2.892, 6.555], [6.951, 3.549, 5.058], [3.434, 4.455, 6.966], [9.718, 8.455, 5.44], [8.378, 7.651, 5.975], [3.934, 2.133, 10.863], [1.145, 2.637, 10.904], [3.227, 8.516, 6.447], [8.762, 9.754, 12.209], [0.665, 5.479, 11.676], [0.76, 10.276, 12.403], [3.613, 6.975, 6.119], [9.136, 7.078, 12.215], [4.902, 4.079, 9.544], [6.135, 9.835, 6.049], [9.084, 5.915, 9.887], [0.512, 7.299, 8.885], [0.503, 8.457, 14.814], [0.296, 9.447, 7.646], [5.799, 5.492, 6.423], [5.796, 7.176, 12.306], [1.314, 9.572, 10.033], [1.562, -0.321, 22.281], [5.397, 8.434, 21.802], [9.427, 6.468, 19.342], [0.194, -0.317, 23.754], [5.551, 3.253, 12.86], [9.399, 1.429, 23.381], [1.561, 6.679, 22.28], [9.399, 8.428, 23.384], [4.458, 3.522, 18.989], [6.933, 5.085, 18.139], [6.278, -0.304, 20.012], [6.417, 8.345, 17.953], [5.442, 6.682, 23.76], [7.934, 6.902, 17.982], [8.254, -0.321, 23.809], [2.623, 3.009, 18.43], [2.674, 1.429, 21.997], [0.152, 4.87, 19.538], [1.442, 3.114, 20.176], [3.51, 6.37, 16.151], [0.194, 6.682, 23.754], [8.254, 3.18, 23.808], [4.146, 8.428, 23.385], [6.81, 6.68, 22.286], [9.37, 3.3, 19.872], [0.146, 4.935, 21.796], [2.23, -0.302, 18.294], [7.922, 1.43, 21.998], [3.698, 8.907, 18.74], [8.892, 8.785, 18.538], [5.694, 4.986, 19.683], [1.561, 3.18, 22.28], [5.35, 8.288, 19.657], [8.253, 6.678, 23.81], [5.442, -0.319, 23.758], [7.923, 4.93, 21.997], [0.981, -0.326, 20.058], [5.398, 1.594, 19.598], [7.924, 8.429, 21.998], [5.442, 3.181, 23.76], [4.146, 4.929, 23.386], [2.519, 3.089, 16.422], [8.835, 0.94, 18.749], [4.147, 1.428, 23.387], [7.51, -0.321, 17.867], [6.742, 6.777, 20.187], [0.147, 8.434, 21.797], [5.396, 4.934, 21.802], [1.32, 6.7, 20.159], [0.194, 3.181, 23.752], [3.001, 3.18, 23.808], [7.001, 4.063, 15.208], [7.886, -0.165, 15.976], [10.381, 1.583, 19.749], [3.519, 1.146, 19.021], [6.811, -0.322, 22.286], [1.022, 1.608, 18.082], [6.643, 3.139, 20.174], [8.398, 6.756, 16.168], [3.002, -0.321, 23.808], [0.293, 3.341, 16.158], [0.146, 1.434, 21.795], [2.675, 8.43, 21.994], [6.383, 1.438, 17.906], [9.398, 4.929, 23.382], [6.81, 3.18, 22.286], [5.395, 1.435, 21.802], [2.999, 1.442, 15.143], [1.157, 8.43, 18.039], [3.001, 6.679, 23.807], [-0.004, 8.227, 19.641], [2.674, 4.93, 21.996], [4.721, 4.596, 14.74], [6.293, 6.272, 13.524], [10.43, 4.525, 14.679], [0.542, 3.227, 12.888], [9.453, 1.561, 13.034], [9.879, 4.381, 17.651], [0.988, 1.9, 14.755], [7.046, 1.888, 14.584], [4.352, 6.453, 19.456], [2.246, -0.06, 16.362], [9.108, 2.292, 16.146], [5.263, 0.695, 12.686], [2.535, 7.802, 14.672], [2.856, 5.766, 13.188], [2.724, 6.799, 18.126], [3.297, 9.958, 11.565], [10.195, 10.377, 15.234], [8.344, 5.558, 14.394], [4.759, 8.32, 12.918], [8.066, 3.115, 17.999]]}, "run_times": ["melt and quench of 2 cells with the learned potential PET-MAD, 64 runs (164 atoms): 2,555 to 6,030 s each on 4 vCPUs (AMD EPYC, Intel Xeon).", "r²SCAN relaxation, 128 runs (164 atoms): 91 to 1,056 s each on 16 vCPUs (AMD EPYC, Intel Xeon).", "HSE06 single point, 4 runs (164 atoms): 394 to 1,043 s each on 16 vCPUs (AMD EPYC, Intel Xeon)."]}